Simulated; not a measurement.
{"formula": "Ag2SnSe2S", "space_group": "Cmc2_1", "property": "vacancy", "of": {"defect": "Ag vacancy", "charge": 0}, "method": {"name": "r²SCAN+rVV10 supercell, relaxed in a fixed cell", "program": "dft", "known_error": "In 25 pure metals the vacancy's energy was 0.3 eV from the measured one on average and up to 1.1 eV off, and five vacancies other than O's in compounds with a gap were 0.2 to 1.1 eV too low; no alloy or metallic compound was checked, and of magnetic compounds only two oxides, whose O vacancies were 0.3 and 0.9 eV too high."}, "notes": ["It is in a supercell of 72 atoms that repeats every 12.5 Å.", "In the compound the chemical potential of Ag is at most its element's, and wherever it is lower, the vacancy costs less by as much.", "This functional tends to spread holes that may really be localised, with a distortion and a deep level, and no starting structure was made to localise a single one.", "Only the neutral defect was calculated, though in a crystal with a gap a charged one may cost less.", "The values leave out spin–orbit coupling.", "The remaining notes are on the crystal's structure and ground state.", "r²SCAN+rVV10 puts Cu's and Ag's filled d levels too high, so such a compound's gap is typically 0.6 to 1.1 eV too narrow, and can close."], "caution": "Some of these results are doubtful; see the notes after them.", "values": {"formation_energy_with_its_atom_put_in_its_element_eV": 0.61, "the_same_with_no_atom_moved_eV": 0.96, "element_as": "fcc Ag (space group Fm-3m)", "change_of_net_moment_muB": null}, "structure": {"cell": {"a": 12.493, "b": 7.324, "c": 6.826}, "sites": [["Ag", "8b", 0.1465, 0.1598, 0], ["Sn", "4a", 0, 0.3315, 0.4779], ["Se", "8b", 0.1699, 0.178, 0.3801], ["S", "4a", 0, 0.3517, 0.8466]], "relaxed_in": "r²SCAN+rVV10", "starting_structure": "a calculated one from the Alexandria database"}, "ground_state": {"method": "r²SCAN+rVV10", "program": "dft", "energy_above_hull_meV_per_atom": 39, "magnetic_order": "none"}, "notes_on_the_results": {"notes": ["Relaxing moves the nearest atoms: 1 S by 0.15 Å inwards; 3 Se by 0.22 to 0.42 Å inwards.", "It has no moment in this cell, where both spins share an odd number of electrons equally, though a lone vacancy would have at least one unpaired. The crystal's gap in r²SCAN+rVV10 is 0.23 eV, and the vacancy leaves 1.0 holes in the valence band or near it. Electrons or holes crowd the band of so small a cell, and an estimate of that, 0.11 eV, has been taken off the energy. Even so, the vacancy's energy can lie 0.5 eV from a lone one's.", "A learned potential (PET-OMat) gave DFT its first guess, and found no other low minimum by pushing the atoms around this vacancy. From the undistorted crystal, DFT reached the same energy."]}, "run_times": {"this_property": ["The learned potential PET-OMat, relaxations of a supercell with a vacancy (71 atoms, 1 defect position): 58 s on 16 vCPUs (AMD EPYC).", "r²SCAN+rVV10 relaxation in a fixed cell, 3 runs (8 k-points): from 98 s (72 atoms, 5 steps) to 2.1 min (71 atoms, 8 steps) on 16 vCPUs (AMD EPYC), summing to 5.4 min.", "r²SCAN+rVV10 single point, 7 runs: from 61 s (71 atoms, 8 k-points) to 2.4 min (72 atoms, 3×3×3 k-mesh) on 16 vCPUs (AMD EPYC), summing to 11 min.", "r²SCAN+rVV10 single point, 2 runs (12 atoms): 16 s (48 k-points) and 32 s (162 k-points) on 4 vCPUs (AMD EPYC).", "Together these used 4.8 vCPU-hours.", "Its runs, timed or not, include those on the perfect crystal, but not any shared ones behind its element's energy."]}}